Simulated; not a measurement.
{"formula": "Au8Al2Sn", "space_group": "C2/m", "property": "core-level shift in X-ray photoemission", "of": {"line": "Sn 3d", "reference": "white tin, in space group 141"}, "method": {"name": "r²SCAN without spin–orbit coupling, with a core electron lifted to the Fermi level on one atom in a supercell of 66 atoms, and the valence electrons relaxed (ΔSCF). Our own script subtracts the reference crystal's result", "program": "VASP 6.6.1", "known_error": "In our tests on 43 lines of metals it missed the measured shifts by 0.3 eV on average, and Pd's and Pt's in intermetallics were about 0.6 too high."}, "notes": ["A positive shift is a higher binding energy than the reference's. The initial-state part is from the level's depth in the ground state, and the screening part is positive where the hole is screened less well than in the reference. Satellites, vibrations and surfaces are left out.", "The level's depth is from the crystal's own cell, and the screening part from two runs of the supercell with the same settings, with the hole and without. There the hole's atom is a species of its own, and the others may have softer PAW files.", "The reference was calculated at its measured structure."], "values": {"binding_energy_from_the_fermi_level_eV": 485.27, "binding_energy_shift_eV": 0.37, "initial_state_part_eV": 0.29, "screening_part_eV": 0.08, "counted_from": "the Fermi level", "reference_counted_from": "the Fermi level"}, "structure": {"cell": {"a": 16.183, "b": 3.812, "c": 6.651, "beta": 105.24}, "sites": [["Au", "4i", 0.0919, 0, 0.4411], ["Au", "4i", 0.1767, 0, 0.9386], ["Au", "4i", 0.3194, 0, 0.7309], ["Au", "4i", 0.4522, 0, 0.2756], ["Al", "4i", 0.2959, 0, 0.3305], ["Sn", "2a", 0, 0, 0]], "relaxed_in": "r²SCAN", "starting_structure": "a calculated one from the Alexandria database"}, "ground_state": {"method": "r²SCAN", "program": "our DFT code", "energy_above_hull_meV_per_atom": 44, "magnetic_order": "none"}, "run_times": {"this_property": ["VASP, r²SCAN ground state with its core levels, 2 runs: 51 s (2 atoms, 4,320 k-points) and 7.3 min (11 atoms, 450 k-points) on 16 vCPUs (AMD EPYC).", "VASP, r²SCAN ΔSCF core-level binding energy from a ground state and a core-hole run, 2 runs: 2.8 min (32 atoms, 3×3×3 k-mesh) and 19 min (66 atoms, 24 k-points) on 16 vCPUs (AMD EPYC).", "Together these used 7.9 vCPU-hours.", "Its runs, timed or not, include those on its reference."]}}